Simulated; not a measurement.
{"property": "XPS core-level shifts at a defect", "host": "4H-SiC", "formula": "SiC", "space_group": "P6_3mc", "defect": "Be on a site of Si next to P on a site of C", "symbol": "Be_Si–P_C(+1)", "charge": 1, "series": ["Core-level shifts of the host's atoms around a guest on a site of Si next to P on a site of C in 4H-SiC"], "method": "Every value is calculated by DFT, and not measured, in the plane-wave PAW program VASP 6.6.1. The cell has 160 sites, on a lattice from r²SCAN in our DFT code, with one mean-value k-point, a cutoff of 410 eV and the PAW files Be_GW, C, P_GW and Si_GW. The start is the lowest state of this charge in an earlier search of many sites, shapes and spins, in r²SCAN and HSE06. Its relaxation is in the meta-GGA r²SCAN, as a closed shell. That state's bonds, charges and core levels are used to choose at most three atoms, within 5.5 Å of the defect. On that structure, r²SCAN, the screened hybrid HSE06 and the GGA PBEsol give each one's binding energy as the difference of two total energies (ΔSCF), without and with a whole core hole. Its electron leaves the cell, the valence electrons relax, and the atoms and the other core electrons are held. The hole has no spin, and there is no spin–orbit coupling. Such an energy holds a constant of the PAW file, so only its shift is given, from a reference in the same supercell. Our own code aligns each cell with the perfect one by its far atoms' core levels, and takes out the potential of a charged defect's images, as Kumagai and Oba's point charges (Phys. Rev. B 89, 195205) in the crystal's calculated static permittivity. Bader charges are from critic2, with the smooth valence density summed in the whole density's basins, so they can differ from all-electron ones. The warm-ups start from neutral atoms' density, which in a charged cell draws a harmless warning from VASP's mixer (BRMIX).", "definitions": "A positive shift is to a higher binding energy. It's that between two peaks of one sample, with one Fermi level, in the limit of few defects. A defect that moves the Fermi level also moves all the peaks together, which isn't counted. A charged defect's own potential is counted, with no screening by free carriers or by a nearby defect of the other sign. The initial-state part is from the Kohn–Sham core level in the ground state, and the screening part is the rest, which is negative where the electrons screen the hole better than at the reference. The final state is the one that an SCF with a closed shell reached, and there are no satellites, widths or intensities. Few atoms lie beside a dilute defect, so a shift doesn't show that its peak could be seen. A small v is a vacancy.", "lab_check": "This method missed its lab check, whose mark was a mean miss of 25%. On 36 shifts of a host's atom with one or two known bonds changed, r²SCAN's mean miss was 0.63 eV, or 56% of the measured shifts' mean size (59% in HSE06 and 52% in PBEsol). Of the 34 that were measured at 0.3 eV or more, it gave 33 the right sign and 1 almost no shift, but it gave the smaller shift of Si–H in silicon the wrong sign. All are lines of O, C, Si, Ge or As, so no metal's line was checked, and none was measured at a lone defect in a bulk crystal. They are of the same bond at a surface, at an interface or in a film, where its strain, screening and charge differ. Our shift was too large in 13 of the 14 where our defect was charged (mostly O–H), and too small in 15 of the 22 where it was neutral. On 6 shifts between two forms of a guest, mostly in heavily doped or implanted samples, r²SCAN's mean miss was 2.55 eV (89%), with every sign right. Most of that miss is from two shifts in SiO₂ between forms of opposite charge, which it made about 2.5 times too large.", "known_error": "In our tests in r²SCAN, a cell about twice as large moved 35 shifts at 16 charged defects by a mean 0.02 eV (1.5% of their mean size) and at most 0.08, and 12 shifts at 6 neutral ones by a mean 0.04 eV (6%) and at most 0.15, at a deep defect in silicon. A cutoff of 600 eV with harder PAW files for the light elements moved 20 shifts by a mean 0.01 eV (0.7%). Like atoms' core levels in the perfect cells differ by up to 0.04 eV, and mostly by under 0.01, so a shift of under 0.1 eV means little. Searching 61 defects again, with three times the random moves, found a lower state at 7 of their 183 stable charges (4%).", "notes": ["In the search for starts, another spin was too close to this closed shell to tell which is lower.", "For Be 1s, r²SCAN's initial-state shifts are rough, and so are its screening parts. The whole shifts aren't affected.", "In our tests on a few gas molecules, the frozen core of this PAW file for P made P 2p shifts about 8% larger than all-electron ΔSCF's in PySCF.", "In our tests on a few gas molecules, the frozen core of this PAW file for Si made Si 2p shifts about 10% larger than all-electron ΔSCF's in PySCF with bonds to F or Cl, and about 20% with bonds to O."], "lines": [{"line": "Be 1s", "atom": "Be1", "which": "the defect's own Be", "neighbours_in_r²SCAN": "3 C at 1.79 to 1.85 Å and 1 P at 2.13 Å", "Bader_charge_in_r²SCAN_e": 1.62, "against": "the line of Be_Si(-2) in the same crystal", "no_value": {"r²SCAN": "With the core hole, the far atoms feel about half of the usual charge or less, by a rough test of ours. So unless a filled defect level is only polarised, the valence band may have given the defect much of an electron, leaving a hole spread over the cell, whose energy this cell can't give."}}, {"line": "P 2p", "atom": "P2", "which": "the defect's own P", "neighbours_in_r²SCAN": "1 Be at 2.13 Å and 3 Si at 2.17 to 2.19 Å", "Bader_charge_in_r²SCAN_e": -1.64, "against": "the line of P_Si(+1) in the same crystal", "no_value": {"r²SCAN": "With the core hole, holes spilt into the valence band."}}, {"line": "Si 2p", "atom": "Si8", "which": "the Si whose bonds the defect changes most, or one of several such, which is on or near a site of its own, 2.2 Å from the nearest part of the defect", "neighbours_in_r²SCAN": "3 C at 1.85 to 1.88 Å and 1 P at 2.19 Å", "Bader_charge_in_r²SCAN_e": 2.64, "against": "the line of Si on the same kind of site in the perfect crystal", "note": "With the hole the lowest empty level lies only 0.18 eV in r²SCAN and 0.14 eV in PBEsol above the highest filled one, at this k-point. So some charge may have fallen towards that hole, or another final state may lie close by, and this shift is less sure.", "shift_eV": {"r²SCAN": 0.26, "HSE06": 0.35, "PBEsol": 0.25}, "shift_from_the_mean_line_of_all_its_sites_eV": {"r²SCAN": 0.28, "HSE06": 0.37, "PBEsol": 0.27}, "agreement_between_methods": "The three methods agree on the sign. They span 0.10 eV, or 35% of their mean size.", "parts_in_r²SCAN_eV": {"initial_state": 0.42, "screening": -0.16}, "alignment_and_images_included_in_r²SCAN_eV": 0.27, "reference_sites_in_r²SCAN": [{"share": 0.5, "neighbours": "4 C at 1.88 to 1.89 Å", "Bader_charge_e": 2.74, "shift_from_the_mean_eV": -0.02}, {"is_this_atom's": true, "share": 0.5, "neighbours": "4 C at 1.89 to 1.90 Å", "Bader_charge_e": 2.73, "shift_from_the_mean_eV": 0.02}]}], "structure_in_r²SCAN": {"shape": "One Be lies 0.47 Å from a 4-fold site of Si, with 3 C at 1.79 to 1.85 Å and 1 P at 2.13 Å. One P lies on a 4-fold site of C, with 1 Be at 2.13 Å and 3 Si at 2.17 to 2.19 Å. Those two atoms are 2.13 Å apart. The site of Si that holds Be is of kind 2 of 2, which has 4 C at 1.89 to 1.90 Å in the perfect crystal. The site of C that holds P is of kind 2 of 2, which has 4 Si at 1.89 Å in the perfect crystal.", "largest_force_eV_per_Å": 0.01, "triplet_above_the_closed_shell_at_this_structure_and_k_point_eV": 0.12, "nearest_and_most_shifted_atoms": {"columns": "atom, x, y and z (Å from the defect's middle), Bader charge (e), and initial-state shift (eV; Be 1s, C 1s, P 2p and Si 2p) from its own site in the perfect crystal, or for one of the defect's own atoms from its reference", "rows": ["Be1 0.873 0.477 0.385 +1.62 +1.65", "P2 -0.873 -0.477 -0.384 -1.64 -2.37", "C3 0.500 0.286 2.126 -2.65 -0.01", "C4 2.031 -0.626 -0.433 -2.62 +0.11", "C5 0.446 2.072 -0.448 -2.53 +0.50", "Si6 -2.733 0.405 0.294 +2.64 +0.40", "Si7 -1.026 -0.585 -2.546 +2.67 +0.41", "Si8 -1.013 -2.550 0.296 +2.64 +0.42", "Si9 3.564 0.272 0.215 +2.71 +0.30", "Si10 2.022 2.925 0.216 +2.69 +0.44", "Si11 2.009 -0.613 2.732 +2.74 +0.13", "Si12 0.467 2.050 2.730 +2.73 +0.20", "Si13 2.041 -2.375 0.217 +2.73 +0.17", "C14 -1.061 1.210 -2.995 -2.73 +0.36", "Si15 2.030 -0.600 -2.300 +2.75 +0.16", "Si16 -1.038 -0.591 2.734 +2.72 +0.37", "C17 -1.051 -2.406 2.148 -2.71 +0.41", "C18 -2.604 -1.497 -2.960 -2.70 +0.58", "C19 -4.149 -0.602 -0.423 -2.69 +0.62", "C20 -2.593 -3.271 -0.421 -2.69 +0.66", "C21 2.006 4.716 -0.430 -2.67 +0.47"]}, "references": {"Be_Si(-2)": "One Be lies on a 4-fold site of Si, with 4 C at 1.90 to 1.91 Å. The site of Si that holds Be is of kind 2 of 2, which has 4 C at 1.89 to 1.90 Å in the perfect crystal.", "P_Si(+1)": "One P lies on a 4-fold site of Si, with 4 C at 1.82 Å. The site of Si that holds P is of kind 1 of 2, which has 4 C at 1.88 to 1.89 Å in the perfect crystal."}, "primitive_cell_Å": ["3.0779 0.0000 0.0000", "-1.5390 2.6655 0.0000", "0.0000 0.0000 10.0772"], "supercell_matrix": [[0, 4, 0], [2, -1, -1], [-5, -2, 0]], "nearest_image_Å": 12.3}, "run_times": ["r²SCAN relaxation in VASP, with core levels and a triplet's single point, 3 runs (160 atoms): 224 to 913 s each on 16 vCPUs (AMD EPYC, Intel Xeon).", "r²SCAN relaxation of the perfect cell in VASP, with core levels and Bader charges (160 atoms): 369 s on 16 vCPUs (AMD EPYC).", "r²SCAN single point in VASP, and its Bader charges in critic2, 4 runs (160 atoms): 149 to 301 s each on 16 vCPUs (AMD EPYC, Intel Xeon).", "r²SCAN single points without a core hole and with each, in VASP, from a semilocal warm-up, 5 runs (160 atoms): 296 to 1,033 s each on 16 vCPUs (AMD EPYC).", "HSE06 single point without a core hole, in VASP, from a semilocal warm-up, 2 runs (160 atoms): 437 to 651 s each on 16 vCPUs (AMD EPYC, Intel Xeon).", "HSE06 single point with a core hole, in VASP, from a semilocal warm-up, 3 runs (160 atoms): 377 to 507 s each on 16 vCPUs (AMD EPYC).", "PBEsol single points without a core hole and with each, in VASP, from a semilocal warm-up, 2 runs (160 atoms): 191 to 300 s each on 16 vCPUs (AMD EPYC, Intel Xeon).", "PBEsol single point without a core hole, in VASP, from a semilocal warm-up (160 atoms): 72 s on 16 vCPUs (AMD EPYC)."]}